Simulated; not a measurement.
{"film": "amorphous In₂O₃", "defect": "one added H", "method": "Plane-wave PAW DFT in VASP 6.6.1, with the potentials In_d, Ga_d_GW, Zn, O and H, at 450 eV, in a periodic amorphous cell of about 72 metal atoms, made self-consistent at the one k-point (¼, ¼, ¼). Each run begins with a rough one in PBEsol, which in a charged cell gives a BRMIX warning, as it starts from neutral atoms. Every run is a single point at a structure that r²SCAN relaxed in our DFT code, in a cell that a learned potential had quenched. A defect's structure is a minimum from a search about one site. It needn't be the lowest there, nor its charge the stable one. The cell has one defect for about 100 O, and a uniform background cancels any charge. Its O are matched to the perfect film's by the least movement, which also names any vacant site, and a distance from the defect is from the nearest of that site and its H. r²SCAN and LAK are meta-GGAs, and HSE06 is a screened hybrid. A shift is a core electron's binding energy, as XPS sees it, less its element's mean in the perfect cell. An initial-state shift has no hole, and is that of the depth of r²SCAN's 1s level, for the metals too. A shift with the hole comes from the cost in total energy of taking an electron from one atom's O 1s, In 3d, Ga 2p or Zn 2p shell and out of the cell, while the valence electrons relax, without spin, and the atoms and the other core electrons are held. That cost less the 1s level's depth is set against its mean over eight O, or two atoms of that metal, drawn at random from the perfect cell, and the difference is added to the initial-state shift. A defect's cell is aligned with the perfect one on the levels of the half of the atoms that lie furthest from the defect. The atoms described are any hydroxyl's O, the nearest metal to any H on metal and, where electrons are trapped, the nearby metal or pair of metals whose spheres gain most s electrons in r²SCAN. Beside an H, those must also match the metals that hold the electrons in our DFT code. If that leaves no O or no metal, the most changed one is added, which is that within 4 Å whose 1s level the defect moves most, up or down. In, Ga and Zn count as bonded to O within 2.65, 2.35 and 2.5 Å, and to H within 2.45, 2.2 and 2.25, and H to O within 1.3.", "film's_making": "The film is modelled by 7 cubic, periodic and stoichiometric cells of 180 atoms, with no surface and no hydrogen of their own. A learned potential cooled each from a melt, at 30 K/ps from 1,900 to 700 K, at no pressure. Most compositions were cooled more slowly, but those like this one then tend to crystallise. 5 more of this film's cells were dropped for beginning to crystallise. r²SCAN relaxed the cells to zero pressure, though a cube keeps a shear stress of about 1 GPa, and aged them: it put a vacancy (neutral, and +2) or a proton at each O, or a hydride beside each metal atom, relaxed, undid that and relaxed again, and kept any form that was over 0.04 eV lower with no O–O or metal–metal bond. A wider search can still find lower ones. A sputtered or ALD film isn't made so, and its structure may differ.", "known_errors": "An initial-state shift can have the wrong sign beside a defect: in our first 450 or so defects, r²SCAN's hole added 0.4 to 1.0 eV at a hydroxyl, and took 0.3 to 1.0 eV from a metal with trapped electrons, 0.2 ± 0.1 from a hydride's metal and 0.1 ± 0.2 from an O beside a vacancy. Beside a charged defect that was alone, with no free carriers, the shifts would be roughly 0.2 eV higher for each positive charge and lower for each negative one, which can be 100% of them, and that isn't added. The few drawn atoms leave the zero of the shifts with a hole unsure by about 0.04 eV, or 8% of a shift of 0.5 eV. In five defects' cells, a cutoff of 600 eV or four k-points moved r²SCAN's shifts by at most 0.01 eV, or 2% of their mean size. Between gases, such shifts were within about 5% of those of PySCF with all electrons, though each metal had only two or three gases. No larger cell was tried, and no second code has repeated a film.", "lab_check": "Against hydroxyls' measured O 1s shifts in eight crystalline hydroxides and oxyhydroxides, r²SCAN's were 14% (0.16 eV) off on average, mostly too small, which passes our bar of 25%. LAK's and HSE06's were 12% off. In amorphous InGaZnO₄, ZnGa₂O₄ and ZnAl₂O₄, seven separations of O 1s from a metal's line, less the same in that metal's own oxide, were 92% (0.23 eV) off in r²SCAN, which misses that bar, though the sources themselves scatter by 0.1 to 0.3 eV. The shifts of metal–metal bonds in GaSe and InSe had the right sign and were 33% too small, but are too few for a test. No shift at a vacancy or a hydride was checked.", "series": "XPS shifts: added H atoms in amorphous In₂O₃", "cell": {"name": "cell 7, site 157", "atoms_with_no_defect": "In72 O108", "side_Å": 13.59, "film's_density_g/cm³": 6.77}, "charge": "+1", "hydrogen_is": "a hydroxyl", "atoms_within_4_Å_of_the_defect_or_described_below,_by_their_numbers_in_this_cell,_xyz_in_Å": "H 180: 0.00 0.00 0.00; O 157: -0.86 0.46 0.06; O 148: 1.60 -0.87 0.93; In 25: -2.22 -0.87 1.15; In 50: -0.37 2.63 0.68; In 24: 2.51 -1.64 -0.73; O 79: 1.46 2.25 1.63; O 164: -1.65 -2.71 0.17; In 35: -2.59 1.39 -1.44; O 144: -1.11 -1.14 2.87; In 27: 0.89 -2.04 2.60; O 128: -1.46 2.06 2.37; O 83: -1.42 2.99 -1.06; In 26: 2.64 0.54 2.21; O 168: 2.21 -0.92 -2.62; O 81: -3.56 0.12 -0.15; O 96: 0.32 1.54 -3.34; O 139: -0.61 -1.77 -3.40; O 150: 1.33 -0.17 3.70; In 42: -0.63 0.79 3.83", "about_this_form": ["A wider search in r²SCAN has since found a lower form at this site and charge.", "The film doesn't go back once this defect is undone, so its changes include a lasting rearrangement."], "atoms": [{"line": "O 1s of atom 157", "is": "a hydroxyl's O", "neighbours_(and_how_many_O_each_metal_has)": "In at 2.19 Å (5 O), In at 2.31 Å (6 O), In at 2.47 Å (5 O); H at 0.974 Å", "from_the_defect_Å": 0.97, "in_the_perfect_film": "In at 2.03 Å (4 O), In at 2.13 Å (6 O), In at 2.15 Å (5 O)", "moved_from_there_Å": 0.65, "initial-state_shift_in_r²SCAN_eV": 0.36, "of_which_the_change_from_the_perfect_film_eV": 0.79, "shift_with_the_hole_eV": {"r²SCAN": 1.19, "LAK": 1.32, "HSE06": 1.19}}, {"line": "In 3d of atom 35", "is": "the most changed metal within 4 Å", "neighbours": "O at 2.02, 2.06, 2.06, 2.15 and 2.47 Å; nearest metal In at 3.31 Å", "from_the_defect_Å": 3.27, "in_the_perfect_film": "O at 2.08, 2.08, 2.15, 2.15 and 2.16 Å; nearest metal In at 3.16 Å", "moved_from_there_Å": 0.12, "initial-state_shift_in_r²SCAN_eV": 0.0, "of_which_the_change_from_the_perfect_film_eV": 0.21, "shift_with_the_hole_eV": {"r²SCAN": 0.03, "LAK": -0.01, "HSE06": 0.03}}], "other_atoms_within_4_Å": {"columns": "the atom (and its neighbours), its distance from the defect in Å, its initial-state shift in r²SCAN, and the change in that from the perfect film, in eV", "rows": ["O 148 (In3) 2.05 0.12 -0.10", "In 25 (5 O, was 4 O) 2.64 0.15 0.09", "In 50 (6 O) 2.74 -0.30 0.01", "In 24 (4 O) 3.09 0.21 -0.13", "O 79 (In3) 3.13 -0.33 0.04", "O 164 (In3) 3.17 -0.29 -0.33", "O 144 (In4) 3.28 0.10 -0.11", "In 27 (6 O) 3.42 -0.25 -0.05", "O 128 (In3) 3.46 -0.16 -0.08", "O 83 (In3, was In4) 3.47 -0.40 -0.15", "In 26 (5 O) 3.49 0.06 -0.12", "O 168 (In3) 3.55 -0.11 -0.08", "O 81 (In3) 3.57 0.32 0.56", "O 96 (In3) 3.69 -0.54 -0.08", "O 139 (In3) 3.89 -0.27 -0.02", "O 150 (In4) 3.93 -0.11 -0.09", "In 42 (6 O) 3.96 -0.08 -0.10"]}, "initial-state_shifts_in_r²SCAN_of_the_cell's_107_O_other_than_a_hydroxyl's": {"mean_change_from_the_perfect_film_of_the_11_within_4_Å_eV": -0.04, "greatest_eV": {"here": 0.8, "at_the_same_sites_in_the_perfect_film": 0.82}, "number_over_+0.8_eV": {"here": 0, "at_the_same_sites_in_the_perfect_film": 1}}, "rough_addition_to_the_shifts_beside_the_defect_if_it_were_alone,_with_no_background_or_free_carriers,_as_a_point_charge_in_the_film's_calculated_static_permittivity_eV": 0.15, "mean_seconds_for_one_hole_on_16_vCPUs,_with_the_last_two_starting_from_r²SCAN's_orbitals": {"the start in PBEsol": 214, "r²SCAN": 288, "LAK": 374, "HSE06": 1682}, "run_times": ["r²SCAN ground state, with core levels and field gradients, in VASP, 2 runs (180 to 181 atoms): 506 to 606 s each on 16 vCPUs (AMD EPYC, Intel Xeon).", "single points with a core hole in r²SCAN, then LAK, then HSE06, in VASP, 2 runs (181 atoms): 2,352 to 2,764 s each on 16 vCPUs (AMD EPYC, Intel Xeon).", "LAK ground state, with core levels and field gradients, in VASP (181 atoms): 807 s on 16 vCPUs (AMD EPYC).", "HSE06 ground state, with core levels and field gradients, in VASP (181 atoms): 2,998 s on 16 vCPUs (AMD EPYC)."]}